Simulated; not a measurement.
{"formula": "NaSm3SiS7", "space_group": "P6_3", "property": "surface energy and band edges", "of": {"face": "(1 0 -1 0)", "termination": "S, with S at 0.59 Å and Sm at 1.02 Å beneath it as cut"}, "method": {"name": "r²SCAN on a slab, with HSE06 for the band edges that are marked so", "program": "our DFT code", "known_error": "In our tests on ten faces, ionisation energies were on average 0.4 eV off in HSE06 and 0.8 in r²SCAN, and up to 1.1 and 1.7 too low (MgO), and seven faces' affinities 0.3 and 0.4 eV off on average, and up to 0.9 and 1.2; the surface energy is untested."}, "notes": ["The band edges are the crystal's own, and leave out the face's states in the gap.", "The cut breaks 13.7 Sm–S (2.84 to 3.03 Å) bonds per nm², for the two new faces together.", "The band edges leave out the 4f levels of Sm, which may really lie in the gap and set the ionisation energy or the affinity.", "The slab is bare and stoichiometric. A learned potential (PET-OMat) chose its cut and starting positions, from which r²SCAN relaxed it, with its middle held. A reconstruction may have been missed.", "The remaining notes are on the crystal's structure and ground state.", "Sm is calculated as trivalent, with its 4f electrons held in the core, so their moment and levels are left out. Its PAW file is pslibrary's, regenerated with an added f projector that was set by agreement with VASP.", "Sm's empty 4f level may really lie below the conduction band, and narrow the gap.", "The gap in r²SCAN is usually too narrow, unless a real 4f level lies inside it."], "values": {"surface_energy_J_per_m2": 0.7, "ionisation_energy_eV": 6.14, "electron_affinity_eV": 3.78, "ionisation_energy_hse06_eV": 6.5, "electron_affinity_hse06_eV": 3.58, "gap_at_face_eV": 1.92, "filled_surface_states_above_valence_top_eV": 0.44, "tensile_surface_stress_averaged_over_directions_N_per_m": 0.8, "outer_atoms_move_out_from_slab_middle_A": {"S": 0.0}}, "structure": {"cell": {"a": 10.153, "c": 5.735}, "sites": [["Na", "2a", 0, 0, 0], ["Sm", "6c", 0.1255, 0.3609, 0.2697], ["Si", "2b", "1/3", "2/3", 0.8582], ["S", "2b", "1/3", "2/3", 0.4918], ["S", "6c", 0.0898, 0.2585, 0.7488], ["S", "6c", 0.1129, 0.5901, 0.0045]], "relaxed_in": "r²SCAN", "starting_structure": "a calculated one from the Materials Project", "slab": {"atoms": 72, "thickness_A": 26.4, "surface_cell": {"a": 5.73, "b": 10.15, "gamma": 90.0}}}, "ground_state": {"method": "r²SCAN", "program": "our DFT code", "energy_above_hull_meV_per_atom": 24, "magnetic_order_without_4f_moments": "none"}, "notes_on_the_results": {"notes": ["Another cut of this face gives 0.65 J/m²."]}, "run_times": {"this_property": ["The learned potential PET-OMat, first guess at the structure, which DFT may not use (24 atoms): 10 s on 4 vCPUs (Intel Xeon).", "The learned potential PET-OMat, screening and relaxations of candidate slabs, 5 runs (at most 128 atoms): from 60 s (1 face) to 6.8 min (13 faces) on 16 vCPUs (AMD EPYC), summing to 12 min.", "Our DFT code, r²SCAN relaxation in a fixed cell, 6 runs (cell with vacuum): from 21 s (48 atoms, 6 k-points, 6 steps) to 1.7 min (72 atoms, 3 k-points, 8 steps) on 16 vCPUs, summing to 6.2 min.", "Our DFT code, r²SCAN single point, 20 runs: from 17 s (48 atoms, 8 k-points, cell with vacuum) to 29 min (120 atoms, 25 k-points, cell with vacuum) on 16 vCPUs, summing to 88 min.", "Our DFT code, r²SCAN single point, 5 runs (24 atoms): from 28 s (20 k-points) to 49 s (28 k-points) on 4 vCPUs (Intel Xeon), summing to 3.3 min.", "Our DFT code, r²SCAN single point with band energies, 3 runs (8 k-points, bands at 18 k-points, cell with vacuum): from 2.0 min (72 atoms) to 4.0 min (96 atoms) on 16 vCPUs (Intel Xeon), summing to 8.0 min.", "Our DFT code, r²SCAN single point with band energies, 2 runs (24 atoms, bands at 1 k-point): 25 s (16 k-points) and 39 s (36 k-points) on 4 vCPUs (Intel Xeon).", "Our DFT code, HSE06 single point with band energies (24 atoms, 36 k-points, bands at 2 k-points): 6.1 min on 16 vCPUs (Intel Xeon).", "Our DFT code, HSE06 single point, 3 runs (cell with vacuum): from 31 min (48 atoms, 6 k-points) to 86 min (72 atoms, 3 k-points) on 16 vCPUs (Intel Xeon), summing to 2.7 h.", "Together these used 75 vCPU-hours.", "These runs were for 7 cuts of its faces together."]}}